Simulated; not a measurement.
{"formula": "LaFeP2", "space_group": "P4/nmm", "property": "magnetocrystalline anisotropy and orbital moments", "method": {"name": "r²SCAN with spin–orbit coupling, in the projected form, by second variation, summed by tetrahedra", "program": "dft", "known_error": "On 20 ferromagnetic metals in our tests, given their measured structures and orders, it had the measured easy direction for 16 and the anisotropy constant within a factor of two for 10, but another order can reverse its sign. r²SCAN has no unique form for spins that can tilt. On 60 random magnets with small cells, in the DFT code but with smearing, older PAW data and coarser k-meshes, the spin–orbit part in its multicollinear form, which we trust less, differed from the projected form's by a median of 21%, and had the other sign for 6. In the projected form, second variation came within 10% of self-consistent runs for 56 of the 58 of those that had both."}, "notes": ["In the calculated order, spins are opposed in half of the Fe–Fe pairs at 2.69 Å and in all at 3.80 Å. The real crystal's pattern can be another.", "The anisotropy is for 0 K, and includes the dipolar energy. We haven't tested the orbital moments against measurements.", "The remaining notes are on the crystal's structure and ground state.", "r²SCAN puts the magnetic metals Cr, Fe and Co too low in energy beside many of their compounds, so one that has been made can seem unstable, most of all where that element is among its competing phases.", "In square sheets of Fe in tetrahedra, r²SCAN gives moments that are too large, and often a gap. Real crystals with such sheets are mostly metals, with smaller moments or, as in FeSe and LiFeAs, no magnetic order.", "r²SCAN can give a metal moments that are too large, or that the real one lacks, and can choose the wrong order."], "caution": "The crystal's structure or ground state is in some doubt; see the notes after the results.", "structure": {"origin_choice": 2, "cell": {"a": 3.805, "c": 10.401}, "sites": [["La", "2c", 0.25, 0.25, 0.2733], ["Fe", "2a", 0.75, 0.25, 0], ["P", "2b", 0.75, 0.25, 0.5], ["P", "2c", 0.25, 0.25, 0.874]], "relaxed_in": "r²SCAN", "starting_structure": "a guess, made by putting other elements into a known structure and scaling its cell"}, "values": {"anisotropy_constant_MJ_per_m3": 0.6, "anisotropy_energy_meV_per_magnetic_atom": 0.28, "easy_axis": "[1 −1 0]", "hard_axis": "c", "direction_is_clear_of_the_k_point_error": true, "orbital_moments_μB": {"spins along [1 −1 0]": {"Fe": 0.079}, "spins along [110]": {"Fe": 0.065}}}, "ground_state": {"method": "r²SCAN", "program": "dft", "energy_above_hull_meV_per_atom": 159, "magnetic_order": "antiferromagnetic"}, "notes_on_the_results": {"notes": ["Spin–orbit coupling is added to the collinear state by second variation. In r²SCAN the spin moments within atomic spheres are Fe ±2.40 μB.", "The easiest direction is [1 −1 0]. Spins along [110] cost 0.280 meV per magnetic atom more, and along c, the hardest, 0.294. The barrier between the first two is K = 0.60 MJ/m³, to within about 0.02 from the k-points and how they are summed. The order has less symmetry than the crystal, and these directions are for one of its domains.", "In meV per magnetic atom, the energy along [110] less that along [1 −1 0] is made of +0.192 from spin–orbit coupling in second variation with smearing, +0.006 from removing the smearing and +0.081 from the dipolar fields between the atoms (without a sample's shape). Half the change in each element's spin–orbit energy is La +0.007, Fe +0.168, P +0.010. That splits what two elements cause together equally between them, and would add up to the first part if second order were exact.", "Orbital moments are means over a site's atoms, projected on orthogonalised (Löwdin) atomic orbitals, in second variation, and positive where parallel to the atom's spin.", "The dipolar part is summed over the spin density of the run without spin–orbit coupling. It leaves out each atom's field on itself, taking an atom to be all the points that lie nearest to it. With touching spheres as the atoms, it would be +0.077 meV per magnetic atom, in place of +0.081.", "In its projected form, r²SCAN sees the spin density only along the direction that is being tested, so a tilt of the spins away from that direction has no exchange field.", "The finest k-mesh has 1,176 points. The directions' energies are summed on it by tetrahedra, which have no smearing but converge more slowly with the k-mesh. The density, the spin and orbital moments and the elements' shares have a Gaussian smearing of 0.1 eV. The PAW data and the cutoff, of 561 eV, are the defaults of the DFT code.", "The remaining notes are on the crystal's structure and ground state.", "The crystal's relaxation moved far from the starting structure.", "In its magnetic order, a distortion strains the crystal by up to 1.0%, which is averaged out in the structure that is given."]}, "run_times": {"this_property": ["r²SCAN single point (16 atoms, 147 k-points, spin-polarised): 47 s on 4 vCPUs (Intel Xeon).", "NumPy and SciPy, dipolar sum over the spin density: 10 s on 4 vCPUs (Intel Xeon).", "r²SCAN single point with force-theorem magnetic anisotropy, continued from the converged state (16 atoms, 147 k-points, 1,176-point k-mesh for the non-self-consistent bands, spin-polarised): 10 min on 4 vCPUs (Intel Xeon).", "Together these used 45 vCPU-minutes."]}}